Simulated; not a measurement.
{"formula": "Hg3PuS2Cl6", "space_group": "C2/m", "property": "band gap", "method": {"name": "HSE06, without phonons or spin–orbit coupling", "program": "dft", "known_error": "We have no test on such magnets, and in our tests on four magnetic dioxides of actinides HSE06 missed the measured gap by 0.3 eV on average."}, "notes": ["Spin–orbit coupling, which is left out, splits a partly filled f shell, and may change this gap markedly.", "Coordinates of k are in the reciprocal axes of the conventional cell.", "The remaining notes are on the crystal's structure and ground state.", "A partly filled 5f shell has several states in r²SCAN, and a calculation can end in one that is up to 0.1 eV per atom above the lowest, with another gap and another ranking of the magnetic orders.", "r²SCAN puts the filled 5f levels of plutonium too high and the empty ones too low, so the real gap may be much wider than r²SCAN's, as it was by 1.5 to 2 eV in our tests of three dioxides.", "r²SCAN+rVV10 can choose the wrong magnetic order, or give one to a crystal that really has none."], "caution": "The crystal's structure or ground state is in some doubt; see the notes after the results.", "structure": {"cell": {"a": 14.873, "b": 7.448, "c": 6.396, "beta": 113.55}, "sites": [["Hg", "2a", 0, 0, 0], ["Hg", "4e", 0.25, 0.25, 0], ["Pu", "2d", 0, 0.5, 0.5], ["S", "4i", 0.175, 0, 0.1148], ["Cl", "4i", 0.4051, 0, 0.0523], ["Cl", "8j", 0.1175, 0.251, 0.4823]], "relaxed_in": "r²SCAN+rVV10", "starting_structure": "a calculated one from the Alexandria database"}, "values": {"band_gap_eV": 2.09, "gap_type": "direct", "valence_top_at": "zone-boundary point k = (1, 0, 0)", "conduction_bottom_at": "zone-boundary point k = (1, 0, 0)", "least_direct_gap_eV": 2.09, "band_gap_with_spin_orbit_eV": null}, "ground_state": {"method": "r²SCAN+rVV10", "program": "dft", "energy_above_hull_meV_per_atom": 70, "band_gap_eV": 1.0, "band_gap_with_spin_orbit_eV": 0.98, "magnetic_order": "ferromagnetic", "kind_of_order_is_decided_in_this_method": false}, "notes_on_the_results": {"notes": ["Both edges belong to the majority spin.", "HSE06 with spin–orbit coupling isn't set up here for magnets. The change that the coupling makes in r²SCAN+rVV10 would leave a gap of 2.07 eV, but what it does to this partly filled shell there needn't hold in HSE06.", "The remaining notes are on the crystal's structure and ground state.", "The ground state's moments on plutonium are the spins alone, without the orbital moments that spin–orbit coupling brings. The real moments on plutonium, and their order, may be quite different, or they may vanish.", "The magnetic order is undecided, since the lowest states are too close to rank with confidence.", "The gap depends on the order: in r²SCAN+rVV10 and on the same k-points, another state, with opposed spins and no net moment, has a gap that is 0.12 eV wider.", "A run with spin–orbit coupling can settle in several states, so it was started both afresh and from the saved density of a run without the coupling. The start from the density gives the values with the coupling, since it ended 9 meV per Pu atom below the fresh start, which had a gap of 1.20 eV. These starts can't rule out a still lower state. Each run that read the density was on the DFT code, and its time includes a repeat of the run that saved it."]}, "run_times": {"this_property": ["HSE06 single point with band energies, 2 runs (12 atoms, 30 k-points, bands at 6 k-points, spin-polarised): 11 to 12 min each on 16 vCPUs (Intel Xeon).", "PBEsol+U single point, 2 runs (12 atoms, 8 k-points, spin-polarised): 17 to 20 s each on 4 vCPUs (Intel Xeon).", "PBEsol+U search for the lowest filling of the orbitals (12 atoms, 8 k-points, spin-polarised, light settings): 3.4 min on 4 vCPUs (Intel Xeon).", "Together these used 6.4 vCPU-hours."]}}